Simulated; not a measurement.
{"material": "amorphous B₀.₆Ta₀.₄O₁.₉ on monolayer MoSe₂", "family": "amorphous insulators on monolayer channels", "design": {"channel": "MoSe2", "host": "B", "guest": "Ta", "share": 0.4, "nitrogen": 0}, "what": "one periodic stack of amorphous B₀.₆Ta₀.₄O₁.₉ and monolayer MoSe₂, with two interfaces", "formula": "Mo12Ta18B28H8O91Se24", "method": "A stack is periodic, with one perfect trigonal prismatic sheet of 12 formula units between the two faces of a film of the insulator. The film was melted and quenched alone by the learned potential PET-MAD, with every mass set to 25 u, and four hydrogens on each face, which extra anions balance (two H₂O in an oxide). Restraints kept it within 21 Å, the anions apart, and each hydrogen on an anion near its face. That potential, with D3's dispersion, laid the sheet on the film and set the stack's height. Then r²SCAN+rVV10 relaxed its atoms for up to about eight steps at Γ, and r²SCAN at one other k-point lined up the sheet and the film's middle by the potentials at their atoms. The insulator's edges are medians over 6 cells of the glass alone, which PET-MAD quenched and r²SCAN relaxed. They are from PBE0 with 1/ε∞ of exact exchange, in one snapshot of PET-MAD's zero-point and 300 K vibrations. The sheet is cut from the 2H crystal, as r²SCAN+rVV10 relaxes that. Its edges are the free sheet's in HSE06, each moved as spin–orbit coupling moves r²SCAN's. The code is our DFT code, but for the crystal, the spin–orbit shifts and the glass's ε∞, which are VASP's.", "check_against_measurements": {"summary": "This method failed its check, against 20 barriers for holes by photoemission on MoS₂ and WS₂ of one or more layers. A change of insulator was 1.31 eV off (root mean square), where 0.5 was allowed and predicting no change gives 1.28. The values were 1.0 eV off, and the worst, one each of TiO₂ and ZnO, 2.5 eV. Three changes of channel on silica were 0.95 eV off, against 0.57. Six conduction edges by internal photoemission were from 0.4 eV too low to 1.4 eV too high. These figures are from before hydrogen was tethered to the anions in the melt. The channel's gap, which the barrier for electrons subtracts, is unchecked, as are the density, the permittivity and the bonds.", "properties": {}}, "caveats": ["The barriers rest on the dipoles of the film's faces, which the potential and the assumed amount of hydrogen set, and the standard errors leave that out. The potential feels no long-range field, and nothing keeps a film unpolarised. So a stack's barriers are for the film's middle, between faces whose own can differ by 2 eV. An insulator that is grown on a sheet may meet it quite differently, and its screening of the sheet's gap isn't included.", "A stack has a gap if r²SCAN gives it over 0.3 eV at its one k-point. The others are averaged in, and the mean is unsound if they are the majority.", "By our own rule, a cell is partly crystallised if its cations' strongest Bragg peak is over half a perfect crystal's. Glassy ones have 0.15 to 0.4 of it, and some lie between.", "The hybrid's gaps of these glasses can miss those of real films by about 2 eV either way. Silica's is 9.9 eV against a measured 8.9 (Afanas'ev and Stesmans, 2000).", "The quick quench leaves defects in some films, such as molecules of water, or silicon with under four anions."], "this_stack": {"electron_barrier_ev": 0.8, "hole_barrier_ev": 4.172, "r2scan_gap_at_one_k_point_ev": 1.735}, "mean_of_all_stacks": {"electron_barrier_ev": 1.151, "hole_barrier_ev": 3.82, "percent_with_a_gap": 100.0}, "partly_crystallised": false, "strongest_bragg_peak_of_the_cations": 0.175, "closest_pair_across_without_hydrogen": {"atoms": "Se–Ta", "angstrom": 3.03}, "hydrogens_on_no_anion": 0, "quench_ps": 14.7, "structure_from_learned_potential": {"lattice_angstrom": [[11.46, 0.0, 0.0], [-5.73, 9.924, 0.0], [0.0, 0.0, 28.006]], "sites_fractional": [["Mo", 0.171, 0.6544, 0.057], ["Se", 0.8362, 0.3216, 0.0003], ["Se", 0.8398, 0.3221, 0.1184], ["Mo", 0.3375, 0.9871, 0.0586], ["Se", 0.0023, 0.6533, 0.9989], ["Se", 0.0065, 0.6555, 0.1173], ["Mo", 0.1711, 0.155, 0.0578], ["Se", 0.8367, 0.8202, 0.9994], ["Se", 0.8382, 0.8204, 0.1177], ["Mo", 0.3386, 0.4879, 0.0578], ["Se", 0.0032, 0.1539, 0.9988], ["Se", 0.0051, 0.1552, 0.1171], ["Mo", 0.5053, 0.8199, 0.0584], ["Se", 0.1708, 0.4866, 0.9983], ["Se", 0.1712, 0.4888, 0.1158], ["Mo", 0.5048, 0.3213, 0.0592], ["Se", 0.1715, 0.9877, 0.999], ["Se", 0.1706, 0.9885, 0.1168], ["Mo", 0.6708, 0.6531, 0.0589], ["Se", 0.3396, 0.3211, 0.9991], ["Se", 0.3366, 0.3216, 0.1175], ["Mo", 0.8385, 0.9874, 0.0589], ["Se", 0.5065, 0.6546, 0.999], ["Se", 0.5033, 0.653, 0.1177], ["Mo", 0.6718, 0.1548, 0.0598], ["Se", 0.3397, 0.8217, 0.9987], ["Se", 0.3371, 0.819, 0.1165], ["Mo", 0.8372, 0.4879, 0.0591], ["Se", 0.5055, 0.1541, 0.0009], ["Se", 0.5027, 0.1531, 0.1182], ["Mo", 0.0042, 0.8208, 0.0581], ["Se", 0.6707, 0.4869, 0.9999], ["Se", 0.6707, 0.4874, 0.1184], ["Mo", 0.004, 0.3208, 0.0581], ["Se", 0.673, 0.9889, 0.0012], ["Se", 0.6712, 0.9866, 0.1184], ["O", 0.9626, 0.9881, 0.6349], ["B", 0.2321, 0.6988, 0.5617], ["B", 0.6081, 0.0537, 0.3159], ["O", 0.7115, 0.8437, 0.744], ["O", 0.932, 0.9372, 0.5278], ["B", 0.2727, 0.9136, 0.2437], ["B", 0.4405, 0.3388, 0.3325], ["O", 0.6304, 0.0887, 0.8046], ["B", 0.151, 0.3876, 0.2169], ["O", 0.5738, 0.6324, 0.8063], ["O", 0.0342, 0.5396, 0.8057], ["O", 0.4902, 0.5103, 0.6151], ["O", 0.3909, 0.0806, 0.5021], ["O", 0.9491, 0.4473, 0.4164], ["O", 0.7218, 0.7825, 0.4917], ["O", 0.7603, 0.6783, 0.2432], ["Ta", 0.3325, 0.9328, 0.4527], ["O", 0.4802, 0.8682, 0.7277], ["O", 0.309, 0.8255, 0.5783], ["O", 0.6684, 0.1323, 0.6312], ["Ta", 0.527, 0.989, 0.6676], ["Ta", 0.1172, 0.7355, 0.8223], ["O", 0.2149, 0.3735, 0.8661], ["B", 0.0344, 0.815, 0.4568], ["O", 0.732, 0.7792, 0.655], ["O", 0.9704, 0.1785, 0.3217], ["B", 0.1203, 0.1946, 0.7445], ["O", 0.2749, 0.4773, 0.2251], ["O", 0.9161, 0.8147, 0.4567], ["O", 0.208, 0.1509, 0.7555], ["O", 0.1568, 0.9263, 0.4626], ["O", 0.463, 0.2105, 0.2435], ["O", 0.9942, 0.0977, 0.7288], ["O", 0.5621, 0.9463, 0.3473], ["O", 0.9067, 0.2203, 0.6275], ["O", 0.3035, 0.9437, 0.2017], ["O", 0.7569, 0.0283, 0.6761], ["B", 0.257, 0.5243, 0.523], ["B", 0.8353, 0.1009, 0.3278], ["B", 0.3234, 0.1969, 0.7825], ["O", 0.9487, 0.835, 0.7126], ["O", 0.9669, 0.3813, 0.3118], ["O", 0.6812, 0.5365, 0.574], ["O", 0.4274, 0.3721, 0.3789], ["O", 0.5318, 0.2136, 0.8926], ["Ta", 0.3627, 0.5335, 0.2916], ["O", 0.1528, 0.4906, 0.4913], ["B", 0.0422, 0.3152, 0.313], ["Ta", 0.0179, 0.9256, 0.5845], ["O", 0.7989, 0.7459, 0.8376], ["O", 0.4066, 0.6306, 0.8782], ["O", 0.4636, 0.233, 0.3277], ["O", 0.0424, 0.6656, 0.3339], ["O", 0.6969, 0.5188, 0.8085], ["Ta", 0.5642, 0.7017, 0.6295], ["O", 0.4835, 0.6409, 0.6969], ["O", 0.5064, 0.4564, 0.8872], ["B", 0.4085, 0.4775, 0.3903], ["O", 0.3736, 0.9808, 0.6401], ["Ta", 0.9203, 0.4819, 0.351], ["O", 0.9517, 0.4096, 0.6739], ["O", 0.0214, 0.6896, 0.4505], ["Ta", 0.526, 0.7337, 0.7531], ["O", 0.4263, 0.4065, 0.295], ["B", 0.7824, 0.1301, 0.6446], ["O", 0.3021, 0.9, 0.3861], ["O", 0.8954, 0.735, 0.583], ["B", 0.3463, 0.4141, 0.4756], ["O", 0.9708, 0.6787, 0.7635], ["O", 0.2072, 0.6303, 0.3914], ["O", 0.1759, 0.3859, 0.3106], ["B", 0.8171, 0.5984, 0.5799], ["O", 0.8285, 0.4058, 0.7525], ["O", 0.3835, 0.1209, 0.7852], ["O", 0.6261, 0.8692, 0.4166], ["O", 0.553, 0.8401, 0.4982], ["O", 0.4745, 0.3293, 0.5677], ["B", 0.2756, 0.8982, 0.6084], ["O", 0.0113, 0.6697, 0.6853], ["B", 0.8574, 0.8473, 0.4923], ["Ta", 0.4138, 0.7976, 0.8718], ["O", 0.3293, 0.4598, 0.5193], ["Ta", 0.4475, 0.9935, 0.7779], ["O", 0.3709, 0.3169, 0.8074], ["B", 0.9153, 0.7468, 0.8486], ["O", 0.2687, 0.763, 0.4752], ["O", 0.1739, 0.5393, 0.73], ["Ta", 0.83, 0.4662, 0.8157], ["O", 0.0439, 0.8506, 0.8414], ["O", 0.3313, 0.2871, 0.4756], ["O", 0.4675, 0.8114, 0.8086], ["O", 0.2924, 0.6222, 0.5564], ["O", 0.4152, 0.568, 0.3583], ["O", 0.0953, 0.6476, 0.555], ["O", 0.5184, 0.6673, 0.2614], ["O", 0.3062, 0.6791, 0.3021], ["O", 0.4192, 0.9781, 0.8512], ["O", 0.156, 0.8935, 0.6081], ["O", 0.1808, 0.0992, 0.5607], ["O", 0.5191, 0.0789, 0.2935], ["O", 0.0253, 0.4397, 0.5939], ["O", 0.3398, 0.5367, 0.7786], ["O", 0.505, 0.829, 0.6374], ["O", 0.8701, 0.5141, 0.5822], ["B", 0.5496, 0.4596, 0.5866], ["O", 0.152, 0.3277, 0.7471], ["Ta", 0.1094, 0.5879, 0.4467], ["O", 0.5634, 0.9345, 0.9034], ["O", 0.2367, 0.8804, 0.2874], ["B", 0.9775, 0.7371, 0.7189], ["O", 0.9169, 0.6283, 0.8601], ["B", 0.6279, 0.7914, 0.5186], ["B", 0.2234, 0.4648, 0.752], ["Ta", 0.3416, 0.1957, 0.5292], ["O", 0.0328, 0.3037, 0.2078], ["O", 0.3796, 0.4938, 0.4372], ["O", 0.5183, 0.9826, 0.4487], ["B", 0.5679, 0.8966, 0.4539], ["Ta", 0.3926, 0.4708, 0.8413], ["B", 0.9971, 0.5357, 0.5776], ["B", 0.9593, 0.3556, 0.6313], ["B", 0.485, 0.178, 0.2879], ["B", 0.6912, 0.633, 0.8179], ["O", 0.5232, 0.0947, 0.7198], ["Ta", 0.8616, 0.9373, 0.6971], ["O", 0.7582, 0.4494, 0.3382], ["O", 0.7599, 0.3184, 0.8525], ["Ta", 0.2334, 0.7581, 0.3383], ["B", 0.6568, 0.9326, 0.3734], ["O", 0.7772, 0.1474, 0.906], ["O", 0.2197, 0.7316, 0.874], ["O", 0.6072, 0.7519, 0.5649], ["O", 0.2514, 0.8373, 0.7794], ["Ta", 0.0029, 0.5275, 0.7259], ["O", 0.7872, 0.9907, 0.3576], ["O", 0.744, 0.1312, 0.3073], ["Ta", 0.6185, 0.1148, 0.8703], ["H", 0.8308, 0.7667, 0.2522], ["H", 0.6018, 0.6705, 0.2515], ["H", 0.4661, 0.1531, 0.2189], ["H", 0.7623, 0.6187, 0.2671], ["H", 0.5308, 0.3863, 0.8867], ["H", 0.4352, 0.1567, 0.8926], ["H", 0.1851, 0.421, 0.8865], ["H", 0.853, 0.2363, 0.9013]]}, "structure_after_r2scan": {"lattice_angstrom": [[11.46, 0.0, 0.0], [-5.73, 9.924, 0.0], [0.0, 0.0, 28.006]], "sites_fractional": [["Mo", 0.2222, 0.6257, 0.0469], ["Se", 0.892, 0.294, 0.9897], ["Se", 0.8911, 0.293, 0.1082], ["Mo", 0.3899, 0.9594, 0.0467], ["Se", 0.0538, 0.6242, 0.9881], ["Se", 0.058, 0.6272, 0.1071], ["Mo", 0.2235, 0.1264, 0.0474], ["Se", 0.8904, 0.7932, 0.988], ["Se", 0.8908, 0.7919, 0.1069], ["Mo", 0.3919, 0.4604, 0.0469], ["Se", 0.0564, 0.1266, 0.9885], ["Se", 0.058, 0.126, 0.1077], ["Mo", 0.5576, 0.7926, 0.0467], ["Se", 0.2221, 0.4579, 0.9887], ["Se", 0.2261, 0.4618, 0.1064], ["Mo", 0.5572, 0.2926, 0.0473], ["Se", 0.2231, 0.9604, 0.9875], ["Se", 0.224, 0.9596, 0.1063], ["Mo", 0.7236, 0.6259, 0.0474], ["Se", 0.3902, 0.2924, 0.988], ["Se", 0.3906, 0.2934, 0.1067], ["Mo", 0.8913, 0.9596, 0.0481], ["Se", 0.5589, 0.6268, 0.9875], ["Se", 0.5574, 0.6269, 0.1066], ["Mo", 0.7252, 0.1258, 0.0483], ["Se", 0.3878, 0.7904, 0.9871], ["Se", 0.39, 0.7929, 0.1059], ["Mo", 0.89, 0.4595, 0.0485], ["Se", 0.5605, 0.1263, 0.9889], ["Se", 0.5559, 0.125, 0.1067], ["Mo", 0.0573, 0.7929, 0.0471], ["Se", 0.7243, 0.459, 0.9881], ["Se", 0.7222, 0.4591, 0.1072], ["Mo", 0.0574, 0.2926, 0.0486], ["Se", 0.7269, 0.9606, 0.9888], ["Se", 0.723, 0.9576, 0.1073], ["O", 0.9362, 0.9874, 0.6396], ["B", 0.1703, 0.6646, 0.5633], ["B", 0.6456, 0.1155, 0.3262], ["O", 0.6857, 0.8401, 0.7494], ["O", 0.9019, 0.9384, 0.5315], ["B", 0.3243, 0.9504, 0.2436], ["B", 0.4619, 0.378, 0.3385], ["O", 0.5999, 0.0749, 0.803], ["B", 0.2158, 0.4343, 0.2202], ["O", 0.5527, 0.625, 0.8079], ["O", 0.0162, 0.5337, 0.8049], ["O", 0.4209, 0.4947, 0.6181], ["O", 0.3498, 0.0675, 0.5147], ["O", 0.9299, 0.4663, 0.3986], ["O", 0.6919, 0.7813, 0.4967], ["O", 0.7608, 0.6745, 0.2514], ["Ta", 0.3039, 0.9348, 0.4581], ["O", 0.4527, 0.8582, 0.7307], ["O", 0.2546, 0.7818, 0.5853], ["O", 0.636, 0.1286, 0.6374], ["Ta", 0.4928, 0.9771, 0.6706], ["Ta", 0.0942, 0.7217, 0.8289], ["O", 0.2071, 0.3632, 0.8743], ["B", 0.0069, 0.8226, 0.4559], ["O", 0.7037, 0.7797, 0.6593], ["O", 0.0064, 0.2355, 0.3325], ["B", 0.0922, 0.1878, 0.7487], ["O", 0.3289, 0.5393, 0.2322], ["O", 0.8866, 0.8175, 0.4598], ["O", 0.1772, 0.1402, 0.7595], ["O", 0.1289, 0.9323, 0.4647], ["O", 0.4752, 0.2417, 0.2493], ["O", 0.965, 0.0937, 0.7327], ["O", 0.5993, 0.0184, 0.3617], ["O", 0.8775, 0.2277, 0.6409], ["O", 0.3716, 0.9748, 0.2031], ["O", 0.7237, 0.0225, 0.6813], ["B", 0.1838, 0.49, 0.5183], ["B", 0.8724, 0.164, 0.3411], ["B", 0.2935, 0.1845, 0.7863], ["O", 0.921, 0.8338, 0.7183], ["O", 0.0085, 0.4256, 0.2971], ["O", 0.6369, 0.5538, 0.5994], ["O", 0.4262, 0.3934, 0.3844], ["O", 0.5171, 0.2152, 0.8878], ["Ta", 0.4024, 0.5868, 0.2997], ["O", 0.0976, 0.4814, 0.4828], ["B", 0.0804, 0.3635, 0.3129], ["Ta", 0.9883, 0.9273, 0.5878], ["O", 0.774, 0.7307, 0.8418], ["O", 0.3947, 0.6256, 0.8803], ["O", 0.491, 0.2767, 0.3333], ["O", 0.0545, 0.697, 0.3226], ["O", 0.6791, 0.5153, 0.8029], ["Ta", 0.5335, 0.6906, 0.6335], ["O", 0.464, 0.6337, 0.7016], ["O", 0.503, 0.4529, 0.8849], ["B", 0.3975, 0.4918, 0.3968], ["O", 0.3402, 0.9607, 0.6388], ["Ta", 0.9311, 0.5079, 0.3319], ["O", 0.9645, 0.4531, 0.6657], ["O", 0.9979, 0.7022, 0.4423], ["Ta", 0.4994, 0.7258, 0.7582], ["O", 0.4656, 0.459, 0.3025], ["B", 0.7512, 0.1304, 0.6525], ["O", 0.2901, 0.9162, 0.3905], ["O", 0.8583, 0.7362, 0.5885], ["B", 0.2939, 0.3888, 0.4759], ["O", 0.9493, 0.6751, 0.7661], ["O", 0.1947, 0.6491, 0.3879], ["O", 0.2138, 0.4323, 0.3145], ["B", 0.7702, 0.6017, 0.5873], ["O", 0.8247, 0.4123, 0.7451], ["O", 0.3475, 0.1029, 0.7909], ["O", 0.6589, 0.9451, 0.433], ["O", 0.5432, 0.8668, 0.5074], ["O", 0.4513, 0.3341, 0.5723], ["B", 0.2374, 0.8763, 0.609], ["O", 0.0193, 0.7002, 0.6897], ["B", 0.8277, 0.8488, 0.4958], ["Ta", 0.4001, 0.7919, 0.8788], ["O", 0.2389, 0.4078, 0.5169], ["Ta", 0.4122, 0.9757, 0.7819], ["O", 0.3478, 0.3079, 0.8088], ["B", 0.8898, 0.7307, 0.8525], ["O", 0.236, 0.7609, 0.4752], ["O", 0.163, 0.5373, 0.7307], ["Ta", 0.81, 0.4604, 0.8095], ["O", 0.0195, 0.8347, 0.8496], ["O", 0.3082, 0.2761, 0.4772], ["O", 0.4348, 0.7988, 0.812], ["O", 0.2202, 0.5805, 0.5544], ["O", 0.4258, 0.599, 0.3693], ["O", 0.0374, 0.629, 0.5542], ["O", 0.5695, 0.7245, 0.279], ["O", 0.3398, 0.7282, 0.309], ["O", 0.3984, 0.9682, 0.8558], ["O", 0.1285, 0.8912, 0.604], ["O", 0.148, 0.1078, 0.5654], ["O", 0.5595, 0.1334, 0.2989], ["O", 0.9381, 0.4041, 0.584], ["O", 0.3173, 0.5276, 0.7827], ["O", 0.4743, 0.8159, 0.641], ["O", 0.8063, 0.5073, 0.5767], ["B", 0.5006, 0.4551, 0.5963], ["O", 0.1254, 0.3212, 0.7517], ["Ta", 0.0771, 0.5935, 0.4376], ["O", 0.565, 0.9352, 0.8988], ["O", 0.2731, 0.9248, 0.2863], ["B", 0.9642, 0.7461, 0.7238], ["O", 0.8906, 0.609, 0.8595], ["B", 0.6021, 0.7967, 0.5243], ["B", 0.203, 0.458, 0.7553], ["Ta", 0.3112, 0.1956, 0.5353], ["O", 0.1075, 0.3351, 0.2093], ["O", 0.3359, 0.4811, 0.4409], ["O", 0.4929, 0.9987, 0.4584], ["B", 0.5661, 0.9363, 0.4654], ["Ta", 0.3764, 0.4626, 0.8446], ["B", 0.9284, 0.5153, 0.5716], ["B", 0.9244, 0.36, 0.63], ["B", 0.5121, 0.222, 0.2932], ["B", 0.6699, 0.6239, 0.8183], ["O", 0.4718, 0.0741, 0.7214], ["Ta", 0.8308, 0.9324, 0.7019], ["O", 0.7749, 0.4749, 0.3104], ["O", 0.7376, 0.31, 0.8443], ["Ta", 0.2419, 0.7934, 0.3369], ["B", 0.6925, 0.0077, 0.3897], ["O", 0.7739, 0.1504, 0.8958], ["O", 0.2025, 0.7228, 0.878], ["O", 0.5682, 0.7387, 0.5677], ["O", 0.2203, 0.8214, 0.7823], ["Ta", 0.0017, 0.5436, 0.7247], ["O", 0.8246, 0.0653, 0.3756], ["O", 0.7824, 0.1923, 0.3183], ["Ta", 0.6034, 0.1116, 0.8687], ["H", 0.8532, 0.7405, 0.2581], ["H", 0.6468, 0.7156, 0.2676], ["H", 0.4867, 0.1894, 0.2246], ["H", 0.7459, 0.5935, 0.2681], ["H", 0.5207, 0.3774, 0.8858], ["H", 0.4209, 0.1559, 0.8914], ["H", 0.1834, 0.3953, 0.9027], ["H", 0.8487, 0.2402, 0.8913]]}, "definitions": "The barrier for holes is the channel's valence edge less the insulator's, and that for electrons is the insulator's conduction edge less the channel's. By our own rule, the glass's valence edge passes over one filled level for every 20 anions, which in oxides usually puts it 0.2 to 0.7 eV under the highest, and with nitrogen can put it further. Its conduction edge passes over up to as many empty levels that are spread over fewer than ten atoms.", "run_times": ["r²SCAN and HSE06 on the channel in our DFT code, 2 runs (3 to 12 atoms): 10 to 58 s each on 16 vCPUs (AMD EPYC).", "melt, quench and vibrations of the glass with PET-MAD, 6 runs (116 atoms): 1,143 to 2,749 s each on 4 vCPUs (AMD EPYC, Intel Xeon).", "r²SCAN relaxation of the glass in our DFT code, 6 runs (116 atoms): 215 to 746 s each on 16 vCPUs (AMD EPYC, Intel Xeon).", "levels of the glass in our DFT code, once with HSE06 and twice with dielectric-dependent PBE0, 6 runs (116 atoms): 225 to 488 s each on 16 vCPUs (AMD EPYC, Intel Xeon).", "melt and quench of the film with PET-MAD, 16 runs (145 atoms): 2,550 to 3,404 s each on 4 vCPUs (AMD EPYC).", "relaxation of the sheet on the film with PET-MAD and D3, 16 runs (181 atoms): 403 to 692 s each on 4 vCPUs (AMD EPYC).", "r²SCAN+rVV10 relaxation of the stack in our DFT code, 16 runs (181 atoms): 81 to 337 s each on 16 vCPUs (AMD EPYC, Intel Xeon)."]}